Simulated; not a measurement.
{"material": "Fm-3m NdSe(100) on P-6m2 LiPd(10-10)", "family": "joints between two conductors", "design": {"substrate": "LiPd", "film": "NdSe", "fit": 1}, "method": "One abrupt interface between two stoichiometric slabs in vacuum, at 0 K, with the film strained to the substrate. Indices are on the axes of each space group's standard setting. Each crystal was relaxed beforehand in r²SCAN+rVV10 in VASP. The learned potential PET-MAD ranked its faces and endings, and with D3 chose the arrangement, and but for magnetic metals and some other magnets set the film's thinning and inner displacements and each slab's far face, which DFT holds as they are. r²SCAN+rVV10 in our DFT code (PAW, 480 eV, dipole correction) relaxed up to 6 Å on each side of the interface, and the same atoms of each slab alone, for up to three pairs of endings. The values are those of the pair with the highest work of separation less the cost of its two cuts, which is the potential's less what the bare slabs gain in DFT. That pair's bare substrate is then looked up in a table, made once beforehand, of the slabs that this library's calculations relaxed for the same cut of that face. The lowest in the same cell and on the same k-mesh is taken, unless one on another mesh, or in a smaller cell that tiles this one, is clearly lower. Any with more paired anions is passed over. The table's slab is run as it stands, in this cell and on this k-mesh, and here it's 0.34 J/m² lower than the search's own. So the work of separation, the substrate's bare levels and the contact potential are that slab's. The bare film is the search's own, and may not be its lowest.", "check_against_measurements": {"summary": "The works were compared with published values for 30 pairs. The 6 pairs of solid elements, whose values rest on estimated surface energies, were 0.27 J/m² off (root mean square), but the 24 of a metal on a carbide, nitride or boride, mostly measured as liquid drops and then raised by 28% (the median by which the solid metals' calculated surface energies exceed their liquids' measured surface tensions), were 1.3 J/m² too high on average, and their differences hardly beat predicting none (1.15 against 1.26 J/m²). The work functions of 41 faces, nearly all of elements, were 0.31 eV off, and 0.11 eV too low on average. Works between other compounds, and the distance, are unchecked. About a fifth of the library was added after this comparison: most of its magnets, ordered alloys and semimetals, every crystal of over 24 atoms, and those with Pr, Nd or a noble gas.", "properties": {"work of separation": {"bar": "missed, with an error in a change of 1.18 J/m², against a bar of 0.45 and 1.44 for predicting no change", "least_change_taken_as_resolved": "1.45 J/m²"}, "contact potential": {"bar": "missed, with an error in a change of 0.41 eV, against a bar of 0.30 and 0.82 for predicting no change", "least_change_taken_as_resolved": "0.45 eV"}}}, "warnings": ["The 4f electrons of Nd are held in the core, as for a trivalent atom, by pslibrary's PAW files with an added f projector that was set by agreement with VASP.", "Nothing tests how far the two crystals would react in time, or whether this interface could be grown. Other faces, endings or oxygen contents can give very different values."], "caution": "Some of these results are doubtful; see the notes after them.", "substrate": {"formula": "LiPd", "space_group": "P-6m2", "lattice_lengths_A": [2.76, 2.76, 4.127], "face": "(10-10)", "cells_in_the_ending": 1, "outer_planes_before_relaxing": "Pd, Li at 0.8 Å, Pd at 2.4 Å", "on_the_relaxed_bare_face": "each element's outermost atom lies at a depth of 0.0 Å for Li and 1.0 Å for Pd", "bare_work_function_eV": 3.16}, "film": {"formula": "NdSe", "space_group": "Fm-3m", "lattice_lengths_A": [5.956, 5.956, 5.956], "face": "(100)", "cells_in_the_ending": 1, "outer_planes_before_relaxing": "NdSe, NdSe at 3.0 Å", "on_the_relaxed_bare_face": "each element's outermost atom lies at a depth of 0.0 Å for Se and 0.5 Å for Nd", "note": "The lattice lengths are the unstrained crystal's, and the bare levels the strained film's.", "bare_work_function_eV": 2.72}, "fit": "2 cells of NdSe(100) on 3 of LiPd(10-10), with [011] along [0001], in 34.2 Å² and 46 atoms; the film is strained by −1.7% and −2.0% in the plane and +0.5% along its normal", "values": {"work_of_separation_J_per_m2": 1.74, "shortest_distance_across_A": 2.67, "contact_potential_eV": -0.44}, "standard_errors": {}, "definitions": {"work_of_separation_J_per_m2": "The energy to part the interface into two relaxed slabs, with the film still strained.", "shortest_distance_across_A": "The shortest distance between an atom of the substrate and one of the film.", "contact_potential_eV": "The film's work function less the substrate's, on the bare faces that join."}, "search": ["the learned potential PET-MAD, with D3's dispersion, relaxed 32 placings, and has a work of separation of 2.34 J/m² for this one, against its own bare slabs", "LiPd ends, before relaxing and in one cell of its face, in Pd, Li at 0.8 Å, Pd at 2.4 Å", "NdSe ends, before relaxing and in one cell of its face, in NdSe, NdSe at 3.0 Å", "the potential has no spin, and was given La in place of Nd"], "other_endings": [], "bonding": "shortest distance across 2.67 Å (Se–Pd, the film's atom first); contacts within 1.17 times their covalent radii and 0.7 Å of both atoms' shortest: Se–Pd 5.9 per nm² at 2.67–2.68 Å, Nd–Pd 17.6 per nm² at 2.97–3.24 Å, Nd–Li 8.8 per nm² at 3.04–3.31 Å", "structure": {"cell_A": [[0.0, 4.127, 0.0], [-8.281, 0.0, 0.0], [0.0, 0.0, 35.84]], "symbols": "Li Pd Li Pd Li Pd Li Pd Li Pd Li Pd Li Pd Li Pd Li Pd Li Pd Li Pd Li Pd Li Pd Li Pd Li Pd Nd Se Nd Se Nd Se Nd Se Nd Se Nd Se Nd Se Nd Se", "substrate_atoms": 30, "positions_from_the_learned_potential_A": [[-2.77, 4.12, 6.72], [-4.15, 2.06, 7.68], [-4.14, 4.13, 9.2], [-2.76, 2.06, 10.04], [-2.76, 0.0, 11.61], [-4.15, 2.06, 12.43], [-4.14, 4.13, 13.94], [-2.78, 2.06, 14.79], [-5.49, 4.13, 16.28], [-4.1, 2.05, 17.33], [-0.01, 4.12, 6.72], [-1.39, 2.06, 7.68], [-1.38, 4.13, 9.2], [-0.0, 2.06, 10.04], [-0.0, 0.0, 11.61], [-1.38, 2.06, 12.42], [-1.37, 4.13, 13.98], [-8.25, 2.06, 14.79], [-2.83, 4.12, 16.29], [-1.36, 2.06, 17.09], [-5.53, 4.12, 6.72], [-6.91, 2.06, 7.68], [-6.9, 4.13, 9.2], [-5.52, 2.06, 10.04], [-5.52, 0.0, 11.61], [-6.89, 2.06, 12.43], [-6.88, 4.12, 13.94], [-5.52, 2.06, 14.89], [-8.14, 0.01, 16.29], [-6.9, 2.06, 17.35], [-7.51, 2.04, 28.77], [-1.3, 4.11, 29.12], [-1.3, 4.1, 25.89], [-7.51, 2.04, 25.85], [-7.52, 2.04, 22.87], [-1.3, 4.1, 22.69], [-1.31, 4.11, 19.21], [-7.53, 2.04, 19.9], [-3.37, 2.04, 28.77], [-5.44, 4.11, 29.12], [-5.44, 4.1, 25.89], [-3.37, 2.04, 25.85], [-3.37, 2.04, 22.87], [-5.44, 4.1, 22.69], [-5.45, 4.1, 19.33], [-3.37, 2.04, 19.88]], "relaxed_positions_A": [[-2.77, 4.12, 6.72], [-4.15, 2.06, 7.68], [-4.14, 4.13, 9.2], [-2.76, 2.06, 10.04], [-2.76, 0.0, 11.61], [-4.15, 2.06, 12.44], [-4.14, 4.12, 13.98], [-2.78, 2.06, 14.82], [-5.5, 4.12, 16.33], [-4.09, 2.06, 17.35], [-0.01, 4.12, 6.72], [-1.39, 2.06, 7.68], [-1.38, 4.13, 9.2], [-0.0, 2.06, 10.04], [0.0, 0.0, 11.61], [-1.38, 2.06, 12.45], [-1.37, 4.13, 14.02], [-8.25, 2.06, 14.82], [-2.81, 4.12, 16.36], [-1.36, 2.06, 17.16], [-5.53, 4.12, 6.72], [-6.91, 2.06, 7.68], [-6.9, 4.13, 9.2], [-5.52, 2.06, 10.04], [-5.52, 0.0, 11.61], [-6.89, 2.06, 12.43], [-6.88, 4.13, 13.98], [-5.52, 2.06, 14.92], [-8.18, -0.0, 16.35], [-6.91, 2.06, 17.36], [-7.52, 2.05, 28.66], [-1.31, 4.11, 29.01], [-1.31, 4.11, 25.78], [-7.52, 2.05, 25.74], [-7.52, 2.05, 22.9], [-1.31, 4.11, 22.6], [-1.31, 4.11, 19.31], [-7.53, 2.05, 19.95], [-3.38, 2.05, 28.66], [-5.45, 4.11, 29.01], [-5.45, 4.11, 25.78], [-3.38, 2.05, 25.74], [-3.38, 2.05, 22.89], [-5.45, 4.11, 22.6], [-5.46, 4.11, 19.38], [-3.38, 2.05, 19.94]], "largest_force_eV_per_A": 0.024}, "notes_on_the_results": {"warnings": ["Alone, the slab of LiPd has rearranged, moving an atom of Li by 2.3 Å. Its bare levels are that slab's, and the work is measured against it.", "The method joins the film to the table's slab again only where under 0.5 J/m² of work is left, so this joined cell is the search's own, and may not be the lowest. A lower one would have a higher work, and could have another line-up and dipole.", "The comparison with measurements had each search's own bare slabs and joined cell, so it doesn't test a work that is found this way."]}, "run_times": ["structure search with the learned potential PET-MAD and D3 (46 atoms): 100 s on 16 vCPUs (AMD EPYC).", "r²SCAN+rVV10 relaxation of a slab in our DFT code, 3 runs (16 to 46 atoms): 34 to 82 s each on 16 vCPUs (Intel Xeon).", "r²SCAN+rVV10 single point of a slab in our DFT code, 3 runs (16 to 46 atoms): 22 to 110 s each on 16 vCPUs (Intel Xeon).", "r²SCAN+rVV10 single point of the table's slab in our DFT code (30 atoms): 47 s on 16 vCPUs (Intel Xeon)."]}